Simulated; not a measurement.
{"formula": "CsKUSe4", "space_group": "Cmcm", "property": "relaxed structure and formation energy", "method": {"name": "r²SCAN+rVV10", "program": "dft", "known_error": "On compounds of Pa to Cm in our tests, with or without rVV10, it missed over 50 measured formation enthalpies by 0.07 to 0.08 eV per atom and 147 volumes by 2.2% on average. Its competing phases and elements may have used any of our builds. Put on one zero, their energies agreed within 0.13 meV per atom in nine of ten, but about one magnetic run in fifty ended in another state."}, "notes": ["A learned potential took the relaxation's first steps, and DFT finished it. No distortion of lower symmetry was looked for, except any that an order of spins or orbitals brings, so the crystal may be unstable against one.", "The values with spin–orbit coupling rest on a further run, with no atom moved. All the others leave it out. With Pa to Cm we haven't tested the coupling's effect on the formation energy against measurement, and it can differ much between functionals and between programs. The states at the Fermi level that it has with the coupling are averaged over about 0.1 eV.", "The hull is built from a list of measured and predicted phases of these elements, in the same method. Most of those were relaxed by a learned potential and then loosely by DFT, which in a few left the potential's cell as it was.", "In our tests the cohesive energies of Th to Cm missed by up to 1 eV per atom.", "A label such as Se1 counts that element's sites, in the structure's order.", "The formation energy is relative to bcc Cs, bcc K, α-U and trigonal Se.", "Our list of phases has no other structure of this formula, so none was compared.", "Uranium has no stable isotope, so this crystal is radioactive.", "With spin–orbit coupling a gap in r²SCAN+rVV10 is usually too narrow, so it needn't be nearer the real one than the gap without."], "caution": "Some of these results are doubtful; see the notes after them.", "structure": {"cell": {"a": 7.628, "b": 17.142, "c": 7.621}, "sites": [["Cs", "4c", 0, 0.1007, 0.25], ["K", "4c", 0, 0.3902, 0.25], ["U", "4c", 0, 0.7467, 0.25], ["Se", "4c", 0, 0.5949, 0.25], ["Se", "4c", 0, 0.8974, 0.25], ["Se", "8d", 0.25, 0.25, 0]], "relaxed_in": "r²SCAN+rVV10", "before_relaxation": {"source": "a calculated one from the Alexandria database", "space_group": "Cmcm", "cell": {"a": 7.71, "b": 17.532, "c": 7.706}, "sites": [["Cs", "4c", 0, 0.0997, 0.25], ["K", "4c", 0, 0.3893, 0.25], ["U", "4c", 0, 0.7473, 0.25], ["Se", "4c", 0, 0.5979, 0.25], ["Se", "4c", 0, 0.8958, 0.25], ["Se", "8d", 0.25, 0.25, 0]]}}, "values": {"formation_energy_eV_per_atom": -1.311, "energy_above_hull_meV_per_atom": 90, "cohesive_energy_eV_per_atom": 3.96, "band_gap_eV": 0.34, "gap_is_direct": true, "least_direct_gap_eV": 0.34, "density_g_per_cm3": 4.84, "volume_Å3_per_atom": 35.59, "magnetic_order": "none", "formation_energy_with_spin_orbit_eV_per_atom": -1.335, "band_gap_with_spin_orbit_eV": 0.0, "states_at_fermi_level_with_spin_orbit_per_eV_per_atom": 0.07, "dimensions_of_bonding": 3, "is_polar": false, "nearest_neighbours_Å": {"U–Se": 2.58, "Cs–Se": 3.48, "K–Se": 3.51}, "neighbours": {"Cs": "9 Se at 3.48 to 3.82 Å", "K": "9 Se (1 at 3.51, 4 at 3.61 and 4 at 3.82 Å)", "U": "6 Se (1 at 2.58, 1 at 2.60 and 4 at 2.70 Å) [USe₆ octahedron]", "Se1": "1 U at 2.60 Å, 3 K (1 at 3.51 and 2 at 3.82 Å) and 2 Cs at 3.82 Å", "Se2": "1 U at 2.58 Å, 3 Cs (1 at 3.48 and 2 at 3.81 Å) and 2 K at 3.82 Å", "Se3": "2 U at 2.70 Å (180° apart), 2 K at 3.61 Å and 2 Cs at 3.72 Å"}, "lowest_mixture_of_other_formulas": [{"formula": "K2USe3", "space_group": "C2/m", "share_of_atoms": 0.429, "formation_energy_eV_per_atom": -1.606, "structure_is_by_analogy": true}, {"formula": "Cs2Se3", "space_group": "Cmc2_1", "share_of_atoms": 0.238, "formation_energy_eV_per_atom": -1.013, "structure_is_from": "the Materials Project"}, {"formula": "CsU2Se6", "space_group": "Immm", "share_of_atoms": 0.214, "formation_energy_eV_per_atom": -1.38, "structure_is_from": "our own calculations"}, {"formula": "CsUSe3", "space_group": "Pm-3m", "share_of_atoms": 0.119, "formation_energy_eV_per_atom": -1.48, "structure_is_from": "Alexandria"}], "energy_above_that_mixture_meV_per_atom": 90}, "notes_on_the_results": {"notes": ["With a gap as narrow as this crystal's, r²SCAN+rVV10 can put the wrong valley lowest, as it does in Ge.", "Through its 6 Se, U shares corners with 4 U (U–Se–U 180°). That count leaves out Cs and K.", "No lower state came from starting with parallel or opposed spins.", "The band gap is direct, at the zone-boundary point k = (0, 1, 0). The valence bands are as high at Γ, to within 0.01 eV. Here k is in the reciprocal axes of the conventional cell.", "With spin–orbit coupling any gap is at most 0.02 eV.", "In r²SCAN+rVV10, a gap as narrow as this crystal's is often half the real one, or less."]}, "run_times": {"relaxation_and_ground_state": ["The learned potential PET-OMat, first guess at the structure, which DFT may not use (14 atoms): 10 s on 4 vCPUs (AMD EPYC).", "r²SCAN+rVV10 single point, 5 runs (14 atoms): from 16 s (36 k-points, light settings) to 71 s (36 k-points, spin-polarised, light settings) on 4 vCPUs (Intel Xeon), summing to 2.7 min.", "r²SCAN+rVV10 single point, 3 runs: from 19 s (14 atoms, 128 k-points) to 25 s (28 atoms, 18 k-points, spin-polarised, light settings) on 16 vCPUs (Intel Xeon), summing to 68 s.", "r²SCAN+rVV10 relaxation, 2 runs (14 atoms): 34 s (90 k-points, 2 steps) and 87 s (36 k-points, 6 steps) on 16 vCPUs (Intel Xeon).", "r²SCAN+rVV10 single point (14 atoms, 36 k-points, spin-polarised, light settings): 59 s on 4 vCPUs (Intel Xeon).", "r²SCAN+rVV10 single point with band energies (14 atoms, 48 k-points, bands at 58 k-points): 28 s on 16 vCPUs (Intel Xeon).", "r²SCAN+rVV10 single point with band energies (14 atoms, 48 k-points, bands at 8 k-points): 41 s on 4 vCPUs (Intel Xeon).", "r²SCAN+rVV10+SOC single point with band energies (14 atoms, 36 k-points, bands at 10 k-points): 17 s on 16 vCPUs (AMD EPYC).", "r²SCAN+rVV10+SOC single point with density of states (14 atoms, 36 k-points, 288-point k-mesh for the density of states): 3.5 min on 16 vCPUs (AMD EPYC).", "Together these used 2.3 vCPU-hours."]}}